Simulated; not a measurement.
{"formula": "Li2BeH4", "space_group": "I-42m", "property": "relaxed structure and formation energy", "method": {"name": "r²SCAN", "program": "dft", "known_error": "On compounds other than oxides and halides in our tests, it missed measured formation enthalpies by 0.06 eV per atom and volumes by 1.6% on average. Its competing phases and elements may have used any of our builds. Put on one zero, their energies agreed within 0.13 meV per atom in nine of ten, but about one magnetic run in fifty ended in another state."}, "notes": ["A learned potential took the relaxation's first steps, and DFT finished it. No distortion of lower symmetry was looked for, except any that an order of spins or orbitals brings, so the crystal may be unstable against one.", "The hull is built from a list of measured and predicted phases of these elements, in the same method. Most of those were relaxed by a learned potential and then loosely by DFT, which in a few left the potential's cell as it was.", "The formation energy leaves out zero-point energy, which matters with so much hydrogen.", "The formation energy is relative to bcc Li, hcp Be and H₂ molecules.", "The gap in r²SCAN is typically 20 to 30% too narrow, by our tests."], "caution": "Some of these results are doubtful; see the notes after them.", "values": {"formation_energy_eV_per_atom": -0.346, "energy_above_hull_meV_per_atom": 12, "cohesive_energy_eV_per_atom": 2.67, "band_gap_eV": 4.61, "gap_is_direct": false, "least_direct_gap_eV": 6.14, "density_g_per_cm3": 0.68, "volume_Å3_per_atom": 9.35, "magnetic_order": "none", "dimensions_of_bonding": 3, "is_polar": false, "nearest_neighbours_Å": {"Be–H": 1.42, "Li–H": 1.84}, "neighbours": {"Li": "4 H at 1.84 Å [LiH₄ tetrahedron, angles 102 to 125°]", "Be": "4 H at 1.42 Å [BeH₄ tetrahedron, angles 107 to 114°]", "H": "1 Be at 1.42 Å and 2 Li at 1.84 Å"}, "shortest_distances_of_other_pairs_Å": {"Li–Be": 2.77, "Li–Li": 3.17}, "lowest_mixture_of_other_formulas": [{"formula": "LiBeH3", "space_group": "P-1", "share_of_atoms": 0.714, "formation_energy_eV_per_atom": -0.277, "structure_is_from": "the Materials Project"}, {"formula": "LiH", "space_group": "Fm-3m", "share_of_atoms": 0.286, "formation_energy_eV_per_atom": -0.468, "structure_is_from": "the Materials Project"}], "energy_above_that_mixture_meV_per_atom": -14}, "measured": ["Measured on Li2BeH4 (P21/c): volume 8.76 Å³/atom (293 K, diffraction)."], "structure": {"cell": {"a": 4.488, "c": 6.502}, "sites": [["Li", "4d", 0, 0.5, 0.25], ["Be", "2a", 0, 0, 0], ["H", "8i", 0.1885, 0.1885, 0.1188]], "relaxed_in": "r²SCAN", "before_relaxation": {"source": "a calculated one from the Alexandria database", "space_group": "I-42m", "cell": {"a": 4.479, "c": 6.471}, "sites": [["Li", "4d", 0, 0.5, 0.25], ["Be", "2a", 0, 0, 0], ["H", "8i", 0.1898, 0.1898, 0.1183]]}}, "notes_on_the_results": {"notes": ["Through its 4 H, Li shares corners with 4 Li (Li–H–Li 119°) and 4 Be. Through its 4 H, Be shares corners with 8 Li.", "The crystal lies 12 meV per atom above another structure of this formula, a measured one (COD 4311660) in space group P2_1/c. That structure has a formation energy of −0.357 eV per atom and 8.4 Å³ per atom, and is listed with 56 atoms in its primitive cell. On its own mesh of k-points, that structure's gap is 5.1 eV in r²SCAN.", "No moments survive from a start with parallel spins.", "The band gap is indirect, from Γ to the zone-boundary point k = (0.5, 0.5, 0). The least direct gap lies at a point near k = (0.18, 0, 0). Here k is in the reciprocal axes of the conventional cell."]}, "run_times": {"relaxation_and_ground_state": ["The learned potential PET-MAD, first guess at the structure, which DFT may not use (7 atoms): 13 s on 4 vCPUs (Intel Xeon).", "r²SCAN single point, 2 runs (7 atoms): 7 s (5×5×5 k-mesh, spin-polarised) and 7 s (600 k-points) on 4 vCPUs (Intel Xeon).", "r²SCAN relaxation (7 atoms, 5×5×5 k-mesh, 6 steps): 7 s on 4 vCPUs (Intel Xeon).", "r²SCAN single point with band energies, 3 runs (7 atoms, 5×5×5 k-mesh): from 5 s (bands at 94 k-points) to 6 s (bands at 22 k-points) on 4 vCPUs (Intel Xeon), summing to 16 s.", "Together these used 3.3 vCPU-minutes."]}}